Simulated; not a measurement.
{"material": "amorphous Ge₃₉Se₆₁", "family": "infrared chalcogenide glasses", "design": {"base": "Ge", "second": "Se", "second_percent": 61, "third": null, "third_percent": 0, "fourth": null, "fourth_percent": 0}, "nominal_atomic_percent": {"Ge": 39.0, "Se": 61.0}, "method": "One cell of this glass, which learned potentials quenched from the melt and DFT then relaxed. One cell's values scatter about the glass's. The melts were cooled under a load, which was chosen to bring six trial glasses near their measured densities. So fast a quench leaves more disorder than a real glass has, and the composition may really crystallise or unmix. VASP then calculated the cells in r²SCAN+rVV10 at one k-point, without spin. A cell counts as relaxed if no force is over 0.15 eV/Å. A learned potential proposes how the ions follow a strain or a field, and directions in which it slides are pinned. That can leave one cell's modulus a fifth too high. The moduli are Voigt's averages, an upper bound. Neighbours are counted within 0.4 Å of the sum of their covalent radii but not across four-membered rings, and their means are over the atoms. The mean bond length averages each kind of bond's median. The formation energy is from the elements' crystals and molecules, whose runs had their own cutoff and k-meshes, with no correction. The electrons' responses are plain r²SCAN's. The spectrum is of independent electrons on a finer mesh, with the empty bands raised by HSE06's shift. Tauc's line is fitted where α is 100,000 to 400,000 per cm. The index is at 1550 nm, from that spectrum alone. The index leaves out the defects' absorption, below the Tauc gap or under 0.25 eV in r²SCAN. A nearly gapless cell's index can be a fifth from the others'.", "check_against_measurements": {"summary": "Against measurements on chalcogenide films and glasses, this method's mean error, and its root-mean-square error in a change, were: density 3% low and 4% (32 cases, and 1 with no value); Young's modulus 14% low and 20% (32 cases); index 7% high and 11% (18 cases); dielectric constant κ 4% high and 24% (8 cases, and 2 with no value); Tauc gap 22% low and 29% (27 cases). Over amorphous materials of all sorts, they were 1% high and 2% for 50 bond lengths, and 1% high and 13% for 53 coordination numbers. Between like materials the Tauc gap did no better than predicting no change. There were too few cases to judge dielectric constant κ. No formation energy or thermal conductivity was compared.", "properties": {"density": {"bar": "met", "least_change_taken_as_resolved": "10%"}, "Young's modulus": {"bar": "missed, with an error in a change of 20%, against a bar of 13% and 44% for predicting no change", "least_change_taken_as_resolved": "22%"}, "refractive index": {"bar": "missed, with an error in a change of 11%, against a bar of 3.5% and 22% for predicting no change", "least_change_taken_as_resolved": "13%"}, "mean bond length": {"bar": "missed, with an error in a change of 2.7% among films, against a bar of 2% and 22% for predicting no change", "least_change_taken_as_resolved": "4%"}, "mean coordination number": {"bar": "missed, with an error in a change of 13% (15% among films), against a bar of 10% and 69% for predicting no change", "least_change_taken_as_resolved": "17%"}}, "failed": {"Tauc gap, between like materials": "an error in a change of 29%, against a bar of 9% and 24% for predicting no change"}}, "atoms_in_the_cell": {"Ge": 39, "Se": 61}, "density_g_per_cm3": 4.398, "youngs_modulus_gpa": 20.129, "mean_coordination": 2.74, "mean_bond_length_angstrom": 2.399, "formation_energy_ev_per_atom": -0.189, "bulk_modulus_gpa": 15.638, "shear_modulus_gpa": 7.829, "failures": [], "structure_from_the_learned_potential": {"cubic_cell_side_angstrom": 14.156, "positions_angstrom": {"Ge": [[1.176, 8.184, 14.006], [10.184, 8.871, 4.553], [12.83, 7.718, 11.359], [4.213, 4.526, 11.238], [3.534, 9.678, 6.961], [4.446, 11.687, 4.913], [12.989, 0.096, 5.647], [1.777, 0.039, 3.547], [9.492, 11.081, 2.622], [3.442, 1.53, 10.063], [4.686, 11.419, 12.904], [1.748, 2.259, 12.669], [7.001, 6.358, 12.821], [3.795, 12.106, 9.935], [5.533, 1.122, 4.784], [9.585, 6.537, 7.11], [10.323, 13.561, 0.364], [11.135, 12.754, 8.413], [7.843, 4.187, 4.938], [8.142, 4.174, 1.405], [0.273, 11.655, 7.017], [8.388, 2.912, 12.229], [6.055, 8.625, 10.036], [9.428, 13.813, 10.747], [10.852, 1.876, 0.549], [9.476, 1.451, 5.369], [13.617, 2.825, 3.205], [1.815, 6.682, 6.061], [13.799, 10.795, 11.446], [11.86, 9.853, 0.309], [0.002, 4.387, 13.584], [7.066, 1.618, 7.726], [3.61, 7.833, 13.148], [12.054, 6.148, 9.572], [0.636, 3.453, 9.412], [8.103, 7.891, 2.036], [12.976, 6.396, 7.227], [4.737, 13.495, 1.726], [1.34, 5.909, 2.573]], "Se": [[8.914, 6.06, 0.085], [4.249, 2.034, 12.254], [3.791, 3.492, 8.889], [11.471, 9.634, 11.823], [0.626, 8.648, 10.54], [5.276, 1.532, 2.481], [5.858, 11.116, 10.772], [4.614, 9.629, 0.24], [9.723, 6.477, 9.469], [2.119, 4.738, 0.713], [8.888, 12.26, 9.031], [7.668, 1.262, 10.697], [5.598, 10.843, 6.823], [7.567, 8.444, 11.966], [7.224, 2.444, 0.065], [7.224, 13.964, 5.724], [0.642, 4.841, 6.985], [1.109, 8.217, 2.224], [1.189, 0.955, 10.595], [1.757, 2.379, 3.706], [5.638, 3.183, 5.902], [9.076, 13.382, 2.4], [4.93, 5.978, 13.996], [0.528, 10.421, 13.843], [13.941, 12.983, 3.869], [2.231, 10.744, 8.692], [8.117, 10.051, 4.253], [11.255, 5.273, 6.027], [2.661, 12.313, 11.998], [4.544, 14.023, 8.798], [10.76, 3.03, 12.594], [12.319, 3.842, 9.77], [14.111, 8.182, 5.996], [11.625, 10.473, 3.512], [7.232, 4.694, 11.102], [12.394, 2.337, 5.209], [3.452, 13.893, 5.393], [12.579, 10.917, 8.498], [10.839, 13.275, 6.057], [3.015, 5.762, 4.236], [10.068, 3.197, 2.387], [7.402, 6.184, 6.35], [5.739, 11.75, 2.974], [9.105, 12.561, 12.711], [5.952, 13.181, 13.892], [13.298, 6.861, 13.604], [9.126, 9.915, 0.619], [2.642, 10.165, 4.813], [6.578, 4.988, 2.903], [10.08, 6.976, 3.203], [11.6, 0.283, 10.025], [0.212, 14.133, 7.508], [1.498, 4.684, 11.505], [2.399, 13.241, 1.473], [10.436, 8.762, 6.88], [9.313, 2.482, 7.526], [13.164, 1.595, 1.215], [3.674, 7.38, 7.405], [12.332, 12.363, 0.397], [3.887, 7.762, 10.801], [13.288, 5.161, 3.057]]}}, "structure_relaxed_by_dft": {"cubic_cell_side_angstrom": 14.241, "positions_angstrom": {"Ge": [[1.328, 8.251, 13.999], [10.213, 8.818, 4.61], [12.976, 7.828, 11.299], [4.272, 4.468, 11.276], [3.177, 9.882, 6.96], [4.341, 11.764, 4.911], [12.997, 0.127, 5.668], [1.716, 0.106, 3.543], [9.717, 11.044, 2.598], [3.561, 1.37, 10.117], [4.916, 11.528, 13.0], [1.754, 2.292, 12.692], [7.087, 6.272, 12.956], [4.257, 11.711, 9.814], [5.343, 1.145, 4.897], [9.564, 6.426, 7.195], [10.601, 13.653, 0.401], [11.186, 12.786, 8.44], [7.566, 4.003, 5.058], [8.218, 4.061, 1.469], [0.005, 11.634, 6.854], [8.429, 2.79, 12.36], [6.394, 8.948, 10.324], [9.532, 13.82, 10.873], [10.996, 1.88, 0.609], [9.168, 1.769, 5.386], [13.717, 2.915, 3.231], [1.691, 6.757, 6.104], [13.964, 10.919, 11.066], [12.445, 10.098, 0.158], [0.003, 4.494, 13.514], [6.959, 1.807, 7.93], [3.803, 8.013, 13.238], [12.089, 6.17, 9.654], [0.694, 3.384, 9.464], [8.116, 8.052, 2.036], [12.964, 6.386, 7.29], [4.732, 13.626, 1.789], [1.24, 6.021, 2.542]], "Se": [[8.963, 5.928, 0.163], [4.273, 2.073, 12.34], [3.839, 3.426, 9.004], [11.7, 9.79, 11.839], [0.625, 8.692, 10.287], [5.264, 1.571, 2.578], [6.526, 11.327, 11.256], [4.722, 9.764, 0.338], [9.734, 6.367, 9.568], [2.079, 4.884, 0.667], [8.962, 12.28, 9.141], [7.705, 1.141, 10.825], [5.376, 10.88, 6.835], [7.801, 8.35, 12.259], [7.326, 2.301, 0.142], [7.135, 0.01, 5.899], [0.603, 4.875, 7.097], [1.013, 8.326, 2.118], [1.268, 0.887, 10.691], [1.779, 2.463, 3.669], [5.338, 3.246, 5.977], [9.422, 13.379, 2.471], [4.97, 6.057, 14.096], [0.688, 10.498, 13.666], [13.932, 13.198, 3.787], [1.89, 11.166, 8.445], [8.197, 10.07, 4.186], [11.253, 5.21, 6.108], [3.007, 12.294, 11.889], [4.683, 14.007, 8.873], [10.801, 2.948, 12.687], [12.487, 3.87, 9.916], [14.013, 8.172, 5.979], [11.762, 10.387, 3.681], [7.246, 4.563, 11.242], [12.439, 2.363, 5.158], [3.334, 13.989, 5.463], [12.546, 10.88, 8.584], [10.88, 13.361, 6.131], [2.899, 5.9, 4.247], [10.168, 3.162, 2.465], [7.365, 6.029, 6.456], [5.786, 11.958, 3.101], [9.23, 12.694, 12.936], [6.011, 13.349, 14.102], [13.478, 6.985, 13.549], [9.255, 9.898, 0.621], [2.489, 10.315, 4.699], [6.578, 4.813, 2.951], [10.038, 6.946, 3.239], [11.673, 0.232, 10.065], [0.113, 14.131, 7.529], [1.556, 4.735, 11.486], [2.402, 13.308, 1.525], [10.326, 8.684, 6.958], [9.267, 2.534, 7.68], [13.343, 1.772, 1.174], [3.422, 7.587, 7.502], [12.698, 12.628, 0.234], [4.089, 8.185, 10.927], [13.313, 5.25, 3.128]]}}, "run_times": ["melt and quench on a learned NEP in LAMMPS, and an anneal on PET-MAD-S 1.6, 6 runs (100 atoms): 710 to 750 s each on 4 vCPUs (Intel Xeon).", "r²SCAN+rVV10 relaxation in VASP, 6 runs (100 atoms): 349 to 3,459 s each on 16 vCPUs (AMD EPYC, Intel Xeon).", "r²SCAN response to a field in VASP, 4 runs (100 atoms): 1,932 to 2,663 s each on 16 vCPUs (AMD EPYC).", "r²SCAN+rVV10 force constants in VASP, 4 runs (100 atoms): 472 to 861 s each on 16 vCPUs (AMD EPYC, Intel Xeon).", "r²SCAN+rVV10 elastic constants in VASP, 6 runs (100 atoms): 705 to 1,176 s each on 16 vCPUs (AMD EPYC, Intel Xeon).", "HSE06 levels in VASP, 4 runs (100 atoms): 139 to 193 s each on 16 vCPUs (AMD EPYC, Intel Xeon).", "r²SCAN optical spectrum in VASP, 4 runs (100 atoms): 333 to 849 s each on 16 vCPUs (AMD EPYC, Intel Xeon)."]}